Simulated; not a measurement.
{"formula": "YBi3V4O16", "space_group": "C222", "property": "electronic permittivity and Born charges", "method": {"name": "HSE06 perturbation theory, with the ions held, on the structure from r²SCAN", "program": "dft", "known_error": "In our tests of HSE06 on 19 crystals without moments, the electronic permittivity was typically 2% from the measured one, and at worst 35% too low."}, "notes": ["The indices and the reflectance, at normal incidence, hold well below the gap and above the vibrations, and the polarisability is by Clausius and Mossotti's relation. A single permittivity is a mean over directions, and the single index and the reflectance follow from the mean electronic permittivity. The principal indices are listed lowest first, and the birefringence is their spread.", "Tensors have x along a and y in the plane of a and b, and a Born tensor is that of the atom at its site's listed position, with a row for each direction of the field. An element's sites are numbered in the structure's order.", "The structure's stability wasn't tested in HSE06.", "The values leave out spin–orbit coupling.", "The remaining notes are on the crystal's structure and ground state.", "With spin–orbit coupling a gap in r²SCAN is usually too narrow, so it needn't be nearer the real one than the gap without."], "structure": {"cell": {"a": 6.401, "b": 10.256, "c": 10.285}, "sites": [["Y", "2a", 0, 0, 0], ["Bi", "2c", 0.5, 0, 0.5], ["Bi", "4k", 0.25, 0.25, 0.2472], ["V", "2b", 0, 0.5, 0], ["V", "2d", 0, 0, 0.5], ["V", "4k", 0.25, 0.25, 0.7556], ["O", "8l", 0.0811, 0.1574, 0.8463], ["O", "8l", 0.0814, 0.3408, 0.6635], ["O", "8l", 0.17, 0.0911, 0.4093], ["O", "8l", 0.174, 0.4106, 0.0893]], "relaxed_in": "r²SCAN", "starting_structure": "a guess, made by putting other elements into another crystal's structure, and relaxing or resizing it with learned potentials"}, "values": {"electronic_permittivity": 4.71, "refractive_index": 2.17, "principal_refractive_indices": [2.074, 2.076, 2.346], "birefringence": 0.272, "reflectance_below_the_gap": 0.136, "electronic_polarisability_Å3_per_formula_unit": 44.5, "electronic_permittivity_tensor": [[5.5, 0, 0], [0, 4.31, 0], [0, 0, 4.3]], "born_charges_e": [{"site": "Y", "mean": 4.51, "tensor": [[4.74, 0, 0], [0, 4.29, 0], [0, 0, 4.51]]}, {"site": "Bi1", "mean": 5.62, "tensor": [[6.47, 0, 0], [0, 5.29, 0], [0, 0, 5.1]]}, {"site": "Bi2", "mean": 5.73, "tensor": [[6.4, -0.19, 0], [-0.12, 5.38, 0], [0, 0, 5.41]]}, {"site": "V1", "mean": 4.55, "tensor": [[5.52, 0, 0], [0, 3.96, 0], [0, 0, 4.17]]}, {"site": "V2", "mean": 4.26, "tensor": [[5.77, 0, 0], [0, 3.59, 0], [0, 0, 3.42]]}, {"site": "V3", "mean": 4.05, "tensor": [[5.38, -0.1, 0], [-0.39, 3.39, 0], [0, 0, 3.38]]}, {"site": "O1", "mean": -2.29, "tensor": [[-2.94, -1.05, 1.01], [-0.58, -1.9, 1.11], [0.72, 1.27, -2.03]]}, {"site": "O2", "mean": -2.44, "tensor": [[-3.01, 1.21, -1.27], [0.84, -2.22, 1.6], [-0.69, 1.4, -2.08]]}, {"site": "O3", "mean": -2.48, "tensor": [[-3.04, -1.23, 1.24], [-0.82, -2.24, 1.61], [0.81, 1.55, -2.17]]}, {"site": "O4", "mean": -2.41, "tensor": [[-2.52, 1.09, -1.08], [1.17, -2.32, 1.59], [-1.2, 1.64, -2.4]]}]}, "ground_state": {"method": "r²SCAN", "program": "dft", "energy_above_hull_meV_per_atom": 3, "magnetic_order": "none"}, "notes_on_the_results": {"notes": ["The remaining notes are on the crystal's structure and ground state.", "Without spin–orbit coupling, a wide gap in r²SCAN of an oxide of Bi is typically within about 10% of the measured edge of absorption."]}, "run_times": {"this_property": ["HSE06 single point (24 atoms, 8 k-points): 25 s on 16 vCPUs (Intel Xeon).", "HSE06 DFPT permittivity and Born charges with their ground state (24 atoms, 8 k-points, further k-points of its own for the field's response): 1.9 min on 16 vCPUs (Intel Xeon).", "Together these used 37 vCPU-minutes."]}}